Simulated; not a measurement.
{"formula": "Mn6BP", "space_group": "C2", "property": "orbital make-up of the electronic states", "method": {"name": "r²SCAN, with Löwdin's projections of the states", "program": "our DFT code", "known_error": "In our tests on 61 crystals, our DFT code and VASP agreed within 0.05 eV on a centre and 1 point on a share nine times in ten, but another choice of orbitals often changes a share by 10 to 60% of itself, and typically moves a centre by 0.1 eV, or by 0.3 for an early metal's d and 0.7 for a metal's p."}, "notes": ["Our DFT code projects the states on free atoms' orbitals, made orthogonal by Löwdin's method, and our own script averages over energy, so counts and shares are approximate.", "A shell's centre is the mean energy of the middle 80% of its filled states, over all its element's atoms, and its marks are the means around their 10% and 90% points. Its count includes its share of the bonds, so a formally empty shell has one too.", "Energies are from the Fermi level, and states are counted down to −12 eV, or −17 for B 2p and P 3p. A shell may have gaps between its marks, so its centre is a mean and needn't be a level. Weight in a distant band can pull a mark far out, and the centre too.", "Densities of states are of both spins, and are converged to about 5%, except beside narrow peaks and in dips. Those at the Fermi level are averaged over about 0.1 eV, so beside a steep edge they take in its tail.", "The rest of the states lies in shells that aren't named, such as most elements' outer s, or in no orbital, as between the atoms. Most metals' empty p shells aren't projected on, so their neighbours' counts and shares take in part of that weight.", "The remaining notes are on the crystal's structure and ground state.", "r²SCAN can give a metal moments that are too large, or that the real one lacks, and can choose the wrong order.", "r²SCAN's large moments on Mn made several metals' volumes over 5% too large in our tests."], "structure": {"cell": {"a": 12.853, "b": 4.452, "c": 8.982, "beta": 133.79}, "sites": [["Mn", "4c", 0.0326, 0, 0.3899], ["Mn", "4c", 0.0749, 0.239, 0.9557], ["Mn", "4c", 0.104, 0.7586, 0.1921], ["Mn", "4c", 0.1316, 0.4891, 0.657], ["Mn", "4c", 0.163, 0.7383, 0.9453], ["Mn", "4c", 0.2126, 0.2596, 0.3886], ["B", "4c", 0.047, 0.5127, 0.3452], ["P", "4c", 0.2039, 0.99, 0.7524]], "relaxed_in": "r²SCAN", "starting_structure": "a calculated one from the Materials Project"}, "values": {"filled_shells": {"Mn 3d": {"electrons_per_atom": 5.7, "centre_eV": -2.86, "lower_mark_eV": -5.0, "upper_mark_eV": -0.8}, "B 2p": {"electrons_per_atom": 3.0, "centre_eV": -3.77, "lower_mark_eV": -6.2, "upper_mark_eV": -1.2}, "P 3p": {"electrons_per_atom": 3.9, "centre_eV": -5.58, "lower_mark_eV": -7.2, "upper_mark_eV": -2.3}}, "states_at_the_fermi_level_per_eV_per_atom": 0.54, "mean_states_per_eV_per_atom_in_ranges_from_the_fermi_level": {"−1.5 to 0 eV": 0.71, "−0.3 to 0 eV": 0.46, "0 to 0.3 eV": 0.72, "0 to 1.5 eV": 0.89}, "shares_at_the_fermi_level_percent": {"Mn 3d": 84, "B 2p": 4, "P 3p": 2, "the rest": 10}, "states_at_the_fermi_level_per_eV_per_atom_of_its_element": {"Mn 3d": 0.61, "B 2p": 0.18, "P 3p": 0.084}}, "ground_state": {"method": "r²SCAN", "program": "our DFT code", "energy_above_hull_meV_per_atom": 69, "magnetic_order": "antiferromagnetic"}, "notes_on_the_results": {"notes": ["Within 1.5 eV of the Fermi level the density of states, per eV and atom and averaged over about 0.1 eV, is highest (1.14) at the upper end of that range. Within 1.5 eV of the Fermi level it is lowest (0.40) at −0.15 eV."]}, "run_times": {"this_property": ["Our DFT code, r²SCAN single point with density of states (32 atoms, 128 k-points, 840-point k-mesh for the density of states, spin-polarised): 15 min on 16 vCPUs (AMD EPYC)."]}}